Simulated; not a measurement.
{"formula": "La2Y3Au4", "space_group": "P2_1/c", "property": "Mössbauer parameters", "of": {"nucleus": "197Au"}, "method": {"name": "r²SCAN", "program": "dft", "known_error": "Those of linear gold(I) were 11 to 38% too small, and those of square-planar gold(III) up to 1.9 mm/s off, most of all where the measured one is near zero."}, "notes": ["Spin–orbit coupling is left out, which can move the gradients at and beside Au. In our tests it moved some heavy elements' by next to nothing, and Bi's in Bi₂Se₃ by over half.", "The line was fitted to shifts from −1.47 to +2.45 mm/s, so one outside that range may be further off."], "structure": {"cell": {"a": 7.826, "b": 7.633, "c": 8.568, "beta": 110.52}, "sites": [["La", "4e", 0.3071, 0.1708, 0.4053], ["Y", "2a", 0, 0, 0], ["Y", "4e", 0.2554, 0.6502, 0.2479], ["Au", "4e", -0.0166, 0.133, 0.6252], ["Au", "4e", 0.4013, 0.5483, 0.6179]], "relaxed_in": "r²SCAN", "starting_structure": "a calculated one from the Alexandria database"}, "values": {"sites": {"Au1": {"isomer_shift_mm_per_s": null, "quadrupole_splitting_mm_per_s": -2.72, "Vzz_1e21_V_per_m2": -25.2, "asymmetry": 0.32, "Vzz_axis": "along c"}, "Au2": {"isomer_shift_mm_per_s": null, "quadrupole_splitting_mm_per_s": -2.32, "Vzz_1e21_V_per_m2": -21.7, "asymmetry": 0.16, "Vzz_axis": "at 89° to its shortest bond (to Y)"}}}, "ground_state": {"method": "r²SCAN", "program": "dft", "energy_above_hull_meV_per_atom": 24, "magnetic_order": "none"}, "notes_on_the_results": {"notes": ["The parameters are for atoms at rest. Velocities are for the γ ray of 77.3 keV. The splitting has the sign of eQVzz, for the ground level's tabulated quadrupole moment Q of +547 mb (Stone, IAEA, INDC(NDS)-0833, 2021). A site's number counts its element's sites in the structure's order.", "At Au1 the isomer shift comes out as +6.78 mm/s.", "At Au2 the isomer shift comes out as +7.08 mm/s.", "By Löwdin's projections in the DFT code, Au1's d orbitals hold 9.56 electrons, and dxy + dx²−y² − (dxz + dyz)/2 − dz² is −0.01, with z along the axis of Vzz; Au2's d orbitals hold 9.56 electrons, and dxy + dx²−y² − (dxz + dyz)/2 − dz² is −0.01, with z along the axis of Vzz. These counts move charge from anions to cations, so they compare only between sites with like neighbours, and to about 0.03 electron. A positive imbalance makes Vzz more positive, but uneven p orbitals, which aren't counted, often outweigh it.", "The isomer shift is against a source in Pt, from the density at the nucleus by a straight line that is fitted to the measured shifts of 12 sites. It misses those by nearly a fifth of their range, so the shift isn't given as a value."]}, "run_times": {"this_property": ["r²SCAN single point with electric field gradients (18 atoms, 420 k-points): 57 s on 16 vCPUs (Intel Xeon).", "r²SCAN single point with electric field gradients on a coarser k-mesh as a check (18 atoms, 192 k-points): 6.8 min on 4 vCPUs (Intel Xeon).", "r²SCAN single point (18 atoms, 192 k-points): 42 s on 16 vCPUs (AMD EPYC).", "Together these used 53 vCPU-minutes."]}}